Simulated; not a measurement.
{"formula": "CsLiNpO3", "space_group": "Cmcm", "property": "orbital make-up of the electronic states", "method": {"name": "r²SCAN+U (U = 1 eV on Np), with Löwdin's projections of the states", "program": "dft", "known_error": "We haven't tested it with a U on an f shell, and without a U another choice of orbitals often changes a share by 10 to 60% of itself, and typically moves a centre by 0.1 eV, or by 0.3 for an early metal's d and 0.7 for a metal's p."}, "notes": ["The DFT code projects the states on free atoms' orbitals, made orthogonal by Löwdin's method, and our own script averages over energy, so counts and shares are approximate.", "A shell's centre is the mean energy of the middle 80% of its filled states, over all its element's atoms, and its marks are the means around their 10% and 90% points. Its count includes its share of the bonds, so a formally empty shell has one too.", "What a shell has below the lowest energy that is counted, as in the 2s bands of N, O and F, is left out, so its count can be short.", "Energies are from the valence-band top, and states are counted down to −12 eV, or −17 for Cs 5p. A shell may have gaps between its marks, so its centre is a mean and needn't be a level. Weight in a distant band can pull a mark far out, and the centre too.", "The U lowers the filled states of the shell that it acts on and raises the empty ones, so these figures depend on its size.", "In reality the 5f states of Np are much changed by spin–orbit coupling and by correlation, which are left out, so their figures are only a rough guide.", "The shares of the highest filled and the lowest empty state are means over any states that are degenerate with them. Those within 0.3 eV can differ, since a flatter band nearby can outweigh that state.", "The rest of the states lies in shells that aren't named, such as most elements' outer s, or in no orbital, as between the atoms. Most metals' empty p shells aren't projected on, so their neighbours' counts and shares take in part of that weight.", "The empty d shell of Cs isn't projected on, so the other atoms' shares take in part of that weight.", "The d shell of Np is wide enough to take in part of the neighbours' states, so its weight in the filled states can be too high.", "These states are calculated without spin–orbit coupling, which would split Cs 5p.", "The remaining notes are on the crystal's structure and ground state.", "The ground state's moments on neptunium are the spins alone, without the orbital moments that spin–orbit coupling brings. The real moments on neptunium, and their order, may be quite different, or they may vanish.", "r²SCAN+U can choose the wrong magnetic order, or give one to a crystal that really has none."], "caution": "The crystal's structure or ground state is in some doubt; see the notes after the results.", "structure": {"cell": {"a": 3.576, "b": 13.108, "c": 8.978}, "sites": [["Cs", "4c", 0, 0.2667, 0.25], ["Li", "4c", 0, 0.5461, 0.25], ["Np", "4a", 0, 0, 0], ["O", "4c", 0, 0.9717, 0.25], ["O", "8f", 0, 0.3995, 0.5519]], "relaxed_in": "r²SCAN+U (U = 1 eV on Np)", "starting_structure": "a calculated one from the Alexandria database"}, "values": {"filled_shells": {"Cs 5p": {"electrons_per_atom": 5.9, "centre_eV": -8.87, "lower_mark_eV": -9.6, "upper_mark_eV": -8.1}, "Np 6d": {"electrons_per_atom": 1.5, "centre_eV": -3.88, "lower_mark_eV": -5.2, "upper_mark_eV": -2.7}, "Np 5f": {"electrons_per_atom": 3.8, "centre_eV": -1.11, "lower_mark_eV": -3.2, "upper_mark_eV": -0.2}, "O 2p": {"electrons_per_atom": 4.9, "centre_eV": -3.11, "lower_mark_eV": -4.3, "upper_mark_eV": -2.1}}, "shares_within_0.3_eV_of_the_valence_band_top_percent": {"Np 5f": 75, "O 2p": 22, "Np 6d": 1, "the rest": 2}, "shares_within_0.3_eV_of_the_conduction_band_bottom_percent": {"Np 5f": 89, "O 2p": 4, "Np 6d": 4, "the rest": 3}, "shares_of_the_highest_filled_state_percent": {"Np 5f": 71, "O 2p": 27, "the rest": 2}, "shares_of_the_lowest_empty_state_percent": {"Np 5f": 94, "O 2p": 3, "the rest": 3}}, "ground_state": {"method": "r²SCAN+U", "program": "dft", "energy_above_hull_meV_per_atom": 0, "magnetic_order": "antiferromagnetic"}, "notes_on_the_results": {"notes": ["The highest energy at which Cs 5p holds most of the states is −7.88 eV, and the next band begins 3.00 eV above that.", "The remaining notes are on the crystal's structure and ground state.", "The electrons with a U may settle in several states, and this is the lowest that a search found in this cell."]}, "run_times": {"this_property": ["r²SCAN+U single point with density of states (12 atoms, 147 k-points, 1,792-point k-mesh for the density of states, spin-polarised): 2.2 min on 16 vCPUs (Intel Xeon)."]}}